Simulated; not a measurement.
{"formula": "CsLaMgI6", "space_group": "P312", "property": "band gap", "method": {"name": "HSE06, without phonons or spin–orbit coupling, but for the values that name the coupling", "program": "dft"}, "notes": ["The change that spin–orbit coupling makes to the gap is from HSE06 made self-consistent with it.", "Coordinates of k are in the reciprocal axes of the conventional cell."], "structure": {"cell": {"a": 7.886, "c": 8.25}, "sites": [["Cs", "1a", 0, 0, 0], ["La", "1d", "1/3", "2/3", 0.5], ["Mg", "1f", "2/3", "1/3", 0.5], ["I", "6l", 0.3814, 0.0222, 0.7132]], "relaxed_in": "r²SCAN+rVV10", "starting_structure": "a calculated one from the Alexandria database"}, "values": {"band_gap_eV": 4.2, "gap_type": "direct", "valence_top_at": "Γ", "conduction_bottom_at": "Γ", "least_direct_gap_eV": 4.2, "band_gap_with_spin_orbit_eV": 3.85, "least_direct_gap_with_spin_orbit_eV": 3.85}, "ground_state": {"method": "r²SCAN+rVV10", "program": "dft", "energy_above_hull_meV_per_atom": 77, "band_gap_eV": 3.63, "band_gap_with_spin_orbit_eV": 3.3, "magnetic_order": "none"}, "notes_on_the_results": {"notes": ["The valence bands are as high at a point near k = (0, 0, 0.33), to within 0.01 eV."], "on_the_method": {"known_error": "In our tests on ten ionic halides to which it gave 4 to 6 eV, HSE06 was 1.1 to 2.6 eV narrower than the measured band gap."}}, "run_times": {"this_property": ["HSE06 single point with band energies, 2 runs (9 atoms): 30 s (12 k-points, bands at 2 k-points) and 59 s (3×3×3 k-mesh, bands at 5 k-points) on 16 vCPUs (Intel Xeon).", "HSE06+SOC single point with band energies (9 atoms, 12 k-points, bands at 2 k-points): 1.8 min on 32 vCPUs (Intel Xeon).", "Together these used 82 vCPU-minutes."]}}